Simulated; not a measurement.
{"formula": "BiCdVO5", "space_group": "Pna2_1", "property": "Bader charges", "method": {"name": "r²SCAN, with Bader's analysis of the density", "program": "our DFT code", "known_error": "In our tests on over 100 crystals, our DFT code's and VASP's mean charges of an element differed by 0.01 e in the median, and by about 0.3 e at most, in perchlorates, where our DFT code's match a calculation with all the electrons."}, "notes": ["Sites are numbered by element in the order of the structure's list, and are given only where an element's atoms differ by 0.05 e or more.", "A Bader charge is not an oxidation state: in a salt it's usually smaller, and in an alloy it also counts how the atoms share the space.", "Our own script averages the atoms' charges, and gives any maximum of the density on a bond between two like atoms of a non-metal or metalloid to those atoms.", "The values leave out spin–orbit coupling.", "The remaining notes are on the crystal's structure and ground state.", "With spin–orbit coupling a gap in r²SCAN is usually too narrow, so it needn't be nearer the real one than the gap without."], "caution": "The crystal's structure or ground state is in some doubt; see the notes after the results.", "structure": {"cell": {"a": 14.247, "b": 5.506, "c": 11.712}, "sites": [["Bi", "4a", 0.0861, 0.2465, 0], ["Bi", "4a", 0.1994, 0.7766, 0.1505], ["Cd", "4a", 0.0443, 0.2665, 0.6428], ["Cd", "4a", 0.0878, 0.2899, 0.3009], ["V", "4a", 0.153, 0.8016, 0.4653], ["V", "4a", 0.1565, 0.7745, 0.8155], ["O", "4a", 0.0644, 0.5713, 0.8057], ["O", "4a", 0.0785, 0.0192, 0.1515], ["O", "4a", 0.0869, 0.0664, 0.4642], ["O", "4a", 0.087, 0.5202, 0.1322], ["O", "4a", 0.0932, 0.6018, 0.5459], ["O", "4a", 0.1374, 0.0336, 0.7392], ["O", "4a", 0.1562, 0.6711, 0.3315], ["O", "4a", 0.1639, 0.8675, 0.9564], ["O", "4a", 0.236, 0.3472, 0.0188], ["O", "4a", 0.2412, 0.1401, 0.2763]], "relaxed_in": "r²SCAN", "starting_structure": "a measured one from the Crystallography Open Database"}, "values": {"mean_charges_e": {"Bi": 2.0, "Cd": 1.39, "V": 2.26, "O": -1.13}, "charges_of_unlike_sites_e": {"O1": -1.12, "O2": -1.21, "O3": -1.12, "O4": -1.21, "O5": -1.06, "O6": -1.1, "O7": -1.12, "O8": -1.15, "O9": -1.12, "O10": -1.09}, "mean_basin_volumes_Å3": {"Bi": 19.2, "Cd": 15.2, "V": 7.4, "O": 14.6}}, "ground_state": {"method": "r²SCAN", "program": "our DFT code", "energy_above_hull_meV_per_atom": 0, "magnetic_order": "none"}, "notes_on_the_results": {"notes": ["The remaining notes are on the crystal's structure and ground state.", "The ground state's band edges weren't searched for again with spin–orbit coupling, so its gap with that may be too wide.", "Without spin–orbit coupling, a wide gap in r²SCAN of an oxide of Bi is typically within about 10% of the measured edge of absorption."]}, "run_times": {"this_property": ["Our DFT code, r²SCAN single point with Bader charges (64 atoms, 40 k-points): 1.7 min on 16 vCPUs (Intel Xeon)."]}}